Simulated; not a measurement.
{"formula": "Ti5WSn2", "space_group": "I4/mmm", "property": "relaxed structure and formation energy", "method": {"name": "r²SCAN", "program": "dft", "known_error": "On alloys and other crystals with few anions or none in our tests, it missed measured formation enthalpies by 0.05 eV per atom and volumes by 1.5% on average. Its competing phases and elements may have used any of our builds. Put on one zero, their energies agreed within 0.13 meV per atom in nine of ten, but about one magnetic run in fifty ended in another state."}, "notes": ["A learned potential took the relaxation's first steps, and DFT finished it. No distortion of lower symmetry was looked for, except any that an order of spins or orbitals brings, so the crystal may be unstable against one.", "The values with spin–orbit coupling rest on a further run, with no atom moved and the spins started along c. All the others leave it out.", "The hull is built from a list of measured and predicted phases of these elements, in the same method. Most of those were relaxed by a learned potential and then loosely by DFT, which in a few left the potential's cell as it was.", "In our tests the cohesive energies of 22 transition metals missed by 0.4 eV per atom on average, and a compound carries its elements' errors in proportion.", "The states at the Fermi level are averaged over about 0.1 eV.", "A label such as Ti1 counts that element's sites, in the structure's order.", "The formation energy is relative to ω-Ti (lower in r²SCAN than its usual form), bcc W and grey Sn.", "Our list of phases has no other structure of this formula, so none was compared.", "r²SCAN puts grey tin, the reference for Sn, about 0.1 eV per atom too far below white tin, the metal (against the real difference in Mehl et al., arXiv:2010.07168). So a metal's formation energy can be about 0.1 eV too high for each Sn atom, as our fit to measured intermetallics also finds, with a wide scatter. That changes its energy above the hull only where elemental Sn is a competing phase."], "caution": "Some of these results are doubtful; see the notes after them.", "structure": {"cell": {"a": 4.797, "c": 12.205}, "sites": [["Ti", "2a", 0, 0, 0], ["Ti", "8g", 0, 0.5, 0.1158], ["W", "2b", 0, 0, 0.5], ["Sn", "4e", 0, 0, 0.2498]], "relaxed_in": "r²SCAN", "before_relaxation": {"source": "a calculated one from the Alexandria database", "space_group": "I4/mmm", "cell": {"a": 4.805, "c": 12.264}, "sites": [["Ti", "2a", 0, 0, 0], ["Ti", "8g", 0, 0.5, 0.1151], ["W", "2b", 0, 0, 0.5], ["Sn", "4e", 0, 0, 0.2499]]}}, "values": {"formation_energy_eV_per_atom": -0.254, "energy_above_hull_meV_per_atom": 67, "cohesive_energy_eV_per_atom": 4.99, "band_gap_eV": 0.0, "states_at_fermi_level_per_eV_per_atom": 0.81, "unenhanced_sommerfeld_coefficient_mJ_per_K2_per_mol_of_atoms": 1.91, "density_g_per_cm3": 7.81, "volume_Å3_per_atom": 17.55, "magnetic_order": "ferromagnetic", "kind_of_order_is_decided_in_this_method": false, "net_moment_μB_per_formula_unit": 0.26, "formation_energy_with_spin_orbit_eV_per_atom": -0.248, "band_gap_with_spin_orbit_eV": 0.0, "dimensions_of_bonding": 3, "is_polar": false, "nearest_neighbours_Å": {"Ti–Ti": 2.78, "Ti–W": 2.78, "Ti–Sn": 2.9}, "neighbours": {"Ti1": "8 Ti at 2.78 Å, 2 Sn at 3.05 Å and 4 W at 3.39 Å", "Ti2": "8 Ti (3 at 2.78 to 2.83 and 5 at 3.28 to 3.39 Å), 2 W at 2.78 Å and 4 Sn (2 at 2.90 and 2 at 2.91 Å)", "W": "12 Ti (8 at 2.78 and 4 at 3.39 Å) and 2 Sn at 3.05 Å", "Sn": "9 Ti (4 at 2.90, 4 at 2.91 and 1 at 3.05 Å), 1 W at 3.05 Å and 4 Sn at 3.39 Å"}, "lowest_mixture_of_other_formulas": [{"formula": "Ti2Sn", "space_group": "P6_3/mmc", "share_of_atoms": 0.469, "formation_energy_eV_per_atom": -0.382, "structure_is_from": "the Materials Project"}, {"formula": "Ti3Sn", "space_group": "Pm-3n", "share_of_atoms": 0.375, "formation_energy_eV_per_atom": -0.344, "structure_is_by_analogy": true}, {"formula": "TiW4", "space_group": "R-3m", "share_of_atoms": 0.156, "formation_energy_eV_per_atom": -0.085, "structure_is_from": "our own calculations"}], "energy_above_that_mixture_meV_per_atom": 67}, "notes_on_the_results": {"notes": ["The magnetic order is undecided, since the lowest states are too close to rank with confidence. DFT often gives a metal weak moments that the real one lacks, so this one's may not be real.", "Its states at the Fermi level have no value with spin–orbit coupling, since the ground state and the further runs with it and without it don't all have the same net moment, which may or may not be the coupling's doing."]}, "run_times": {"relaxation_and_ground_state": ["The learned potential PET-MAD, first guess at the structure, which DFT may not use (8 atoms): 11 s on 4 vCPUs (AMD EPYC).", "r²SCAN single point, 11 runs (8 atoms): from 7 s (243 k-points, light settings) to 39 s (800 k-points, spin-polarised) on 4 vCPUs (AMD EPYC), summing to 3.1 min.", "r²SCAN relaxation, 2 runs (8 atoms, 256 k-points, spin-polarised, 5 steps): 13 to 15 s each on 16 vCPUs (AMD EPYC).", "r²SCAN single point with band energies (8 atoms, 800 k-points, bands at 153 k-points, spin-polarised): 19 s on 16 vCPUs (AMD EPYC).", "r²SCAN single point with density of states (8 atoms, 147 k-points, 1,176-point k-mesh for the density of states, spin-polarised): 13 s on 16 vCPUs (AMD EPYC).", "r²SCAN+SOC single point with density of states (8 atoms, 147 k-points, 1,176-point k-mesh for the density of states): 32 s on 16 vCPUs (AMD EPYC).", "Together these used 38 vCPU-minutes."]}}